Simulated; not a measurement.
{"formula": "RbBaScSi3O9", "space_group": "P2_1/c", "property": "band gap", "method": {"name": "HSE06, without phonons or spin–orbit coupling, but for the values that name the coupling", "program": "dft"}, "notes": ["Coordinates of k are in the reciprocal axes of the conventional cell."], "values": {"band_gap_eV": 6.5, "gap_type": "direct", "valence_top_at": "Γ", "conduction_bottom_at": "Γ", "least_direct_gap_eV": 6.5, "band_gap_with_spin_orbit_eV": 6.5}, "structure": {"cell": {"a": 6.97, "b": 10.226, "c": 13.758, "beta": 120.36}, "sites": [["Rb", "4e", 0.1648, 0.0537, 0.4207], ["Ba", "4e", 0.1711, 0.0588, 0.9122], ["Sc", "4e", 0.4777, 0.5039, 0.7343], ["Si", "4e", 0.1155, 0.2482, 0.6229], ["Si", "4e", 0.2503, 0.7465, 0.816], ["Si", "4e", 0.3698, 0.7357, 0.058], ["O", "4e", 0.0092, 0.2478, 0.2067], ["O", "4e", 0.0998, 0.7149, 0.0048], ["O", "4e", 0.1939, 0.1072, 0.1107], ["O", "4e", 0.2408, 0.6297, 0.7364], ["O", "4e", 0.2793, 0.1275, 0.6536], ["O", "4e", 0.3014, 0.6069, 0.295], ["O", "4e", 0.4097, 0.706, 0.9498], ["O", "4e", 0.44, 0.6132, 0.5899], ["O", "4e", 0.4945, 0.1252, 0.352]], "relaxed_in": "r²SCAN", "starting_structure": "a measured one from the Crystallography Open Database"}, "ground_state": {"method": "r²SCAN", "program": "dft", "energy_above_hull_meV_per_atom": 0, "band_gap_eV": 5.49, "magnetic_order": "none"}, "notes_on_the_results": {"notes": ["The valence bands are as high at a point near k = (0.4, 0.25, −0.57), to within 0.01 eV.", "Spin–orbit coupling doesn't change the gap in r²SCAN on this structure, and so is taken not to change HSE06's."], "on_the_method": {"known_error": "In our tests on 19 crystals other than halides to which it gave over 6 eV, HSE06 missed the measured gap, mostly an edge of absorption, by 0.65 eV on average, and was usually too narrow."}}, "run_times": {"this_property": ["HSE06 single point with band energies (60 atoms, 8 k-points, bands at 5 k-points): 55 s on 32 vCPUs (AMD EPYC).", "r²SCAN+SOC single point with band energies (60 atoms, 12 k-points, with a search for the band edges over many further k-points): 76 s on 16 vCPUs (AMD EPYC).", "Together these used 50 vCPU-minutes.", "Of these, the runs added for a study of the band edges with spin–orbit coupling (methods run: r²SCAN+SOC) used 20 vCPU-minutes.", "A calculation may also rest on runs that weren't added for it."]}}